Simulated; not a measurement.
{"material": "Sc₅Si₃ on GaN(000-1)", "family": "contacts to nitride semiconductors", "design": {"semiconductor": "GaN", "face": "(000-1)", "contact": "Sc5Si3"}, "name": "Sc₅Si₃ on GaN(000-1)", "semiconductor": "GaN", "semiconductor_face": "(000-1)", "contact": "Sc5Si3", "contact_structure": "Mn₅Si₃ type", "contact_space_group": "P6_3/mcm", "spin": "none, so any magnetic order is left out", "terminating_element": null, "segregated_element": null, "method": "Periodic cells of alternating semiconductor and contact, each with two interfaces and its own orientation of the contact, which takes the strain. The learned potential PET-MAD chose each cell's endings and arrangement. Our DFT code then relaxed all but the semiconductor's middle in r²SCAN (PAW, 480 eV). A barrier joins r²SCAN's Fermi level to the bulk's HSE06 band edges through the electrostatic potential in that middle, with spin–orbit coupling in the valence edge. It is the named face's, and the interface energy is the mean of that face's and the opposite one's. The interface energy is against the bulk semiconductor and the strained contact, whose strain energy is the learned potential's, at the chemical potentials given, which are in the middle of any range that is left free, and against the pure element for any added atoms. That with no reservoir has each cell at the potentials that favour it least, of those that the two crystals allow. A relaxation has settled once its forces are under 0.12 eV/Å and the next step promises under 0.03 eV, or once they are under 0.35 eV/Å and two steps have gained under 0.03 eV.", "check_against_measurements": {"summary": "This method failed its comparison with measurements on such contacts. Against published electron barriers of 13 contacts on GaN and AlN, it was 1.16 eV off (root mean square), though studies of n-type and p-type layers differ by more than that among themselves. Within one study, the difference between two contacts was 1.00 eV off, which is worse than the 0.42 eV of predicting none. AlGaN₂, BN, most compounds and interface energies are unchecked. That comparison came before the search was made to favour stoichiometric faces, and a rerun of most of its cases was still worse than predicting none. The calculated gaps of GaN and AlN are 3.15 and 5.61 eV, against a measured 3.43 (Liu et al., MRS Proceedings) and 6.02 (Physical Review B 82, 075208, 2010). So these values are this method's, and aren't known to be a real contact's.", "properties": {}}, "notes": ["on this polar face the barrier is rough, as the potential's slope in the semiconductor's middle is followed in a straight line to the face", "every interface is clean and at 0 K; the search lets the outer 3 to 4 Å of each crystal mix, which for a reactive metal can take up most or all of the contact, as that may be only 11 Å thick", "the search is short and can miss the lowest arrangement, and the barriers have no image lowering or band bending", "the k-mesh is shifted to leave out the zone's centre, so states at a band's very edge aren't sampled; a negative barrier means that the Fermi level lies in the band, and its size is rough", "VASP supplied the band edges' small steps from the k-mesh to the true extrema, and the spin–orbit shift", "in choosing the cells, any more or less N than a stoichiometric face has was priced at whichever end of the semiconductor's range of chemical potentials favours it least", "the search could add or remove outer atoms, so the element that meets the contact needn't be the one that usually ends this face"], "caution": "Some of these results are doubtful; see the notes after them.", "electron_barrier_eV": 0.93, "hole_barrier_eV": 2.22, "hse06_band_gap_eV": 3.15, "interface_energy_J_per_m2": -1.06, "interface_energy_with_no_reservoir_J_per_m2": -0.07, "values_are": "means over the cells", "cells_without_a_result": 0, "barrier_standard_error_eV": 0.27, "barrier_standard_error_is": "from the 0.27 eV by which such a contact's cells usually scatter", "chemical_potentials_against_the_elements_eV": {"Ga": -0.65, "N": -0.65, "Sc": -0.67, "Si": -1.11}, "cells": [{"contact_face": "(0001)", "contact_strains_percent": [6.9, 6.9], "area_angstrom2": 61.6, "formula": "Ga54N64Sc25Si14", "electron_barrier_eV": 0.93, "hole_barrier_eV": 2.22, "interface_energy_J_per_m2": -1.06, "rough_electron_barrier_at_the_opposite_face_eV": -0.49, "depth_of_the_deepest_atom_whose_bonding_differs_from_the_bulks_angstrom": 5.5, "k_mesh": [4, 4, 1], "largest_force_eV_per_angstrom": 0.107, "relaxation_settled": true, "thickest_mixed_layer_angstrom": 2.9, "contact_atoms": 39, "contact_atoms_over_3.6_angstrom_from_the_semiconductors": 14, "structure_from_the_learned_potential": {"lattice_angstrom": [[6.377, 5.523, 0.0], [-7.971, 2.761, 0.0], [1.343, -3.117, 34.086]], "species": ["Si", "Si", "Sc", "Sc", "Si", "Sc", "N", "Sc", "N", "Sc", "N", "Si", "N", "Sc", "Sc", "Sc", "N", "N", "N", "N", "Si", "N", "N", "Ga", "Ga", "N", "N", "Ga", "Ga", "Ga", "N", "Ga", "Ga", "N", "N", "Ga", "Ga", "Ga", "Ga", "Ga", "Ga", "Ga", "N", "N", "N", "N", "N", "N", "N", "Ga", "Ga", "Ga", "Ga", "Ga", "Ga", "Ga", "N", "N", "N", "N", "N", "N", "N", "Ga", "Ga", "Ga", "Ga", "Ga", "Ga", "Ga", "N", "N", "N", "N", "N", "N", "N", "Ga", "Ga", "Ga", "Ga", "Ga", "Ga", "Ga", "N", "N", "N", "N", "N", "N", "N", "Ga", "Ga", "Ga", "Ga", "Ga", "Ga", "Ga", "N", "N", "N", "N", "N", "N", "N", "Ga", "Ga", "Ga", "Ga", "Ga", "Ga", "Ga", "N", "N", "N", "N", "N", "N", "N", "Ga", "Ga", "Ga", "Ga", "Ga", "Sc", "Sc", "N", "N", "N", "N", "N", "N", "N", "Sc", "Sc", "Si", "Sc", "Si", "Si", "Sc", "Sc", "Sc", "Si", "Sc", "Si", "Si", "Sc", "Sc", "Sc", "Si", "Si", "Sc", "Si", "Sc", "Sc", "Sc", "Sc"], "cartesian_positions_angstrom": [[0.474, 0.611, -14.011], [-3.156, 3.818, -13.55], [-2.38, 0.516, -13.591], [-1.414, 6.057, -13.588], [1.255, 5.331, -13.372], [2.324, 2.59, -13.121], [0.14, 2.084, -13.039], [-1.423, 2.768, -11.604], [-1.909, 0.736, -11.581], [-4.594, 2.529, -11.371], [-1.325, 6.094, -11.408], [0.247, 5.376, -11.16], [2.992, 3.524, -11.061], [-1.536, 8.272, -11.258], [3.294, 5.394, -10.2], [-3.135, 5.315, -10.567], [-6.142, 3.84, -10.808], [-3.044, 3.289, -10.286], [0.116, 3.75, -10.462], [1.381, 6.289, -10.19], [1.627, 2.768, -10.368], [1.496, 2.603, -8.655], [6.213, 5.345, -9.14], [-3.189, 3.447, -8.347], [-6.394, 3.419, -8.743], [3.171, 5.397, -7.729], [-3.259, 5.429, -8.268], [1.468, 6.344, -8.192], [-0.14, 3.657, -8.388], [-1.303, 0.661, -7.739], [-1.571, 2.628, -7.571], [2.95, 3.305, -7.579], [-1.725, 6.562, -7.913], [-4.907, 2.7, -7.682], [-0.121, 5.444, -7.557], [-4.868, 2.77, -5.637], [-3.187, 5.514, -5.236], [-1.563, 2.759, -5.558], [0.002, 5.46, -5.549], [-0.048, -0.021, -5.618], [1.691, 2.758, -5.557], [3.175, 5.554, -5.527], [-6.412, 3.664, -4.91], [3.254, 3.758, -4.797], [-3.22, 3.649, -4.98], [-1.567, 6.406, -4.884], [-1.631, 0.943, -4.882], [0.034, 3.647, -4.909], [1.569, 6.45, -4.97], [-6.377, 3.682, -2.917], [3.188, 3.682, -2.917], [-3.188, 3.682, -2.917], [-1.594, 6.443, -2.917], [-1.594, 0.92, -2.917], [0.0, 3.682, -2.917], [1.594, 6.443, -2.917], [-4.783, 2.761, -2.277], [-3.188, 5.522, -2.277], [-1.594, 2.761, -2.277], [0.0, 5.522, -2.277], [0.0, 0.0, -2.277], [1.594, 2.761, -2.277], [3.188, 5.522, -2.277], [-4.783, 2.761, -0.32], [-3.188, 5.522, -0.32], [-1.594, 2.761, -0.32], [0.0, 5.522, -0.32], [0.0, 0.0, -0.32], [1.594, 2.761, -0.32], [3.188, 5.522, -0.32], [-6.377, 3.682, 0.32], [3.188, 3.682, 0.32], [-3.188, 3.682, 0.32], [-1.594, 6.443, 0.32], [-1.594, 0.92, 0.32], [0.0, 3.682, 0.32], [1.594, 6.443, 0.32], [-6.377, 3.682, 2.277], [3.188, 3.682, 2.277], [-3.188, 3.682, 2.277], [-1.594, 6.443, 2.277], [-1.594, 0.92, 2.277], [0.0, 3.682, 2.277], [1.594, 6.443, 2.277], [-4.783, 2.761, 2.917], [-3.188, 5.522, 2.917], [-1.594, 2.761, 2.917], [0.0, 5.522, 2.917], [0.0, 0.0, 2.917], [1.594, 2.761, 2.917], [3.188, 5.522, 2.917], [-4.773, 2.758, 4.854], [-3.192, 5.525, 4.862], [-1.6, 2.77, 4.861], [0.007, 5.527, 4.867], [-0.001, -0.002, 4.864], [1.601, 2.768, 4.86], [3.185, 5.528, 4.855], [-6.363, 3.68, 5.49], [3.192, 3.696, 5.524], [-3.199, 3.686, 5.533], [-1.597, 6.435, 5.502], [-1.606, 0.926, 5.498], [-0.001, 3.68, 5.503], [1.605, 6.45, 5.541], [-0.004, 3.701, 7.434], [-3.219, 3.693, 7.473], [-6.36, 3.674, 7.41], [3.201, 3.707, 7.464], [1.614, 6.448, 7.488], [-1.613, 0.916, 7.423], [-1.586, 6.43, 7.436], [1.597, 2.754, 8.052], [-1.612, 2.759, 8.076], [-3.192, 5.531, 8.135], [-4.802, 2.762, 8.209], [0.014, 5.534, 8.099], [3.206, 5.528, 8.216], [0.002, 0.012, 8.002], [1.623, 2.737, 9.956], [-1.629, 2.764, 9.975], [-3.234, 5.544, 10.077], [-4.802, 2.794, 10.184], [3.272, 5.5, 10.205], [0.116, 5.58, 10.192], [0.038, 0.053, 10.039], [-0.003, 3.549, 10.603], [3.122, 3.628, 10.8], [-1.613, 1.052, 10.945], [-3.177, 3.725, 10.778], [-1.676, 6.435, 10.802], [-6.31, 3.809, 10.964], [1.847, 6.544, 11.059], [-2.994, 2.581, 12.493], [-5.314, 5.124, 12.615], [-0.002, 3.627, 12.376], [-1.699, 5.845, 12.799], [4.238, 4.373, 14.027], [0.16, 7.619, 13.613], [-0.465, 0.761, 12.747], [1.83, 5.584, 13.026], [-0.435, 3.078, 15.014], [-2.32, 1.105, 14.839], [-4.569, 2.297, 15.649], [2.014, 1.89, 15.684], [-0.082, 5.767, 15.166], [-3.093, 5.036, 15.533], [0.011, -0.198, 15.824], [2.482, 4.593, 16.209], [0.636, 2.645, 17.653], [-4.851, 1.451, 18.236], [-2.109, 1.771, 17.856], [4.874, 4.053, 17.819], [-0.791, 5.106, 17.702], [-4.629, 4.337, 18.157], [0.72, -0.026, 19.313], [2.593, 4.637, 19.342]]}, "structure_relaxed_in_r2scan": {"lattice_angstrom": [[6.377, 5.523, 0.0], [-7.971, 2.761, 0.0], [1.183, -2.83, 33.997]], "species": ["Si", "Si", "Sc", "Sc", "Si", "Sc", "N", "Sc", "N", "Sc", "N", "Si", "N", "Sc", "Sc", "Sc", "N", "N", "N", "N", "Si", "N", "N", "Ga", "Ga", "N", "N", "Ga", "Ga", "Ga", "N", "Ga", "Ga", "N", "N", "Ga", "Ga", "Ga", "Ga", "Ga", "Ga", "Ga", "N", "N", "N", "N", "N", "N", "N", "Ga", "Ga", "Ga", "Ga", "Ga", "Ga", "Ga", "N", "N", "N", "N", "N", "N", "N", "Ga", "Ga", "Ga", "Ga", "Ga", "Ga", "Ga", "N", "N", "N", "N", "N", "N", "N", "Ga", "Ga", "Ga", "Ga", "Ga", "Ga", "Ga", "N", "N", "N", "N", "N", "N", "N", "Ga", "Ga", "Ga", "Ga", "Ga", "Ga", "Ga", "N", "N", "N", "N", "N", "N", "N", "Ga", "Ga", "Ga", "Ga", "Ga", "Ga", "Ga", "N", "N", "N", "N", "N", "N", "N", "Ga", "Ga", "Ga", "Ga", "Ga", "Sc", "Sc", "N", "N", "N", "N", "N", "N", "N", "Sc", "Sc", "Si", "Sc", "Si", "Si", "Sc", "Sc", "Sc", "Si", "Sc", "Si", "Si", "Sc", "Sc", "Sc", "Si", "Si", "Sc", "Si", "Sc", "Sc", "Sc", "Sc"], "cartesian_positions_angstrom": [[0.684, 0.357, -13.93], [-2.988, 3.805, -13.452], [-2.078, 0.261, -13.477], [-1.188, 5.946, -13.566], [1.423, 5.208, -13.248], [2.366, 2.481, -13.024], [0.231, 1.831, -12.988], [-1.214, 2.602, -11.552], [-1.658, 0.553, -11.477], [-4.448, 2.352, -11.353], [-1.076, 5.996, -10.985], [0.486, 5.202, -11.047], [3.116, 3.497, -11.004], [-1.285, 8.229, -11.24], [3.56, 5.29, -10.108], [-3.063, 5.096, -10.913], [-5.889, 3.798, -10.58], [-2.869, 3.028, -10.343], [0.337, 3.57, -10.283], [1.631, 6.139, -10.11], [1.893, 2.713, -10.144], [1.851, 2.627, -8.314], [6.431, 5.374, -9.012], [-2.99, 3.363, -8.484], [-6.176, 3.4, -8.611], [3.379, 5.356, -7.631], [-3.0, 5.314, -8.8], [1.677, 6.28, -8.178], [0.08, 3.573, -8.278], [-1.086, 0.61, -7.639], [-1.428, 2.6, -7.538], [3.642, 3.284, -7.639], [-1.359, 6.236, -8.832], [-4.681, 2.639, -7.628], [0.019, 5.424, -7.626], [-4.78, 2.767, -5.632], [-3.284, 5.536, -5.552], [-1.627, 2.759, -5.563], [-0.076, 5.547, -5.623], [-0.081, 0.001, -5.564], [1.566, 2.756, -5.247], [3.162, 5.541, -5.549], [-6.384, 3.664, -4.914], [3.098, 3.753, -4.799], [-3.214, 3.68, -4.902], [-1.643, 6.432, -4.886], [-1.68, 0.959, -4.819], [-0.038, 3.699, -4.925], [1.539, 6.45, -4.962], [-6.377, 3.682, -2.917], [3.188, 3.682, -2.917], [-3.188, 3.682, -2.917], [-1.594, 6.443, -2.917], [-1.594, 0.92, -2.917], [0.0, 3.682, -2.917], [1.594, 6.443, -2.917], [-4.783, 2.761, -2.277], [-3.188, 5.522, -2.277], [-1.594, 2.761, -2.277], [0.0, 5.522, -2.277], [0.0, 0.0, -2.277], [1.594, 2.761, -2.277], [3.188, 5.522, -2.277], [-4.783, 2.761, -0.32], [-3.188, 5.522, -0.32], [-1.594, 2.761, -0.32], [0.0, 5.522, -0.32], [0.0, 0.0, -0.32], [1.594, 2.761, -0.32], [3.188, 5.522, -0.32], [-6.377, 3.682, 0.32], [3.188, 3.682, 0.32], [-3.188, 3.682, 0.32], [-1.594, 6.443, 0.32], [-1.594, 0.92, 0.32], [0.0, 3.682, 0.32], [1.594, 6.443, 0.32], [-6.377, 3.682, 2.277], [3.188, 3.682, 2.277], [-3.188, 3.682, 2.277], [-1.594, 6.443, 2.277], [-1.594, 0.92, 2.277], [0.0, 3.682, 2.277], [1.594, 6.443, 2.277], [-4.783, 2.761, 2.917], [-3.188, 5.522, 2.917], [-1.594, 2.761, 2.917], [0.0, 5.522, 2.917], [0.0, 0.0, 2.917], [1.594, 2.761, 2.917], [3.188, 5.522, 2.917], [-4.772, 2.742, 4.87], [-3.194, 5.506, 4.877], [-1.602, 2.753, 4.878], [0.006, 5.511, 4.885], [-0.002, -0.017, 4.882], [1.599, 2.752, 4.876], [3.186, 5.511, 4.873], [-6.362, 3.664, 5.475], [3.191, 3.676, 5.513], [-3.197, 3.669, 5.526], [-1.599, 6.418, 5.488], [-1.603, 0.909, 5.489], [-0.002, 3.662, 5.495], [1.604, 6.433, 5.526], [-0.01, 3.661, 7.455], [-3.215, 3.658, 7.499], [-6.35, 3.643, 7.42], [3.202, 3.673, 7.48], [1.615, 6.42, 7.504], [-1.609, 0.888, 7.445], [-1.592, 6.397, 7.451], [1.596, 2.723, 8.036], [-1.611, 2.727, 8.078], [-3.193, 5.496, 8.128], [-4.798, 2.73, 8.193], [0.01, 5.498, 8.065], [3.205, 5.492, 8.174], [0.01, -0.022, 7.972], [1.637, 2.687, 9.968], [-1.644, 2.684, 10.025], [-3.236, 5.486, 10.118], [-4.767, 2.74, 10.234], [3.28, 5.451, 10.205], [0.089, 5.491, 10.188], [0.111, -0.008, 10.036], [0.002, 3.478, 10.598], [3.124, 3.594, 10.779], [-1.556, 0.926, 10.821], [-3.15, 3.66, 10.786], [-1.667, 6.386, 10.766], [-6.27, 3.779, 10.948], [1.797, 6.459, 10.951], [-3.031, 2.988, 12.801], [-5.387, 5.219, 12.699], [-0.046, 3.693, 12.398], [-1.678, 5.953, 12.794], [4.191, 4.47, 13.972], [0.137, 7.753, 13.624], [-0.597, 0.867, 12.719], [1.815, 5.72, 12.957], [-0.433, 3.155, 14.973], [-2.364, 1.202, 14.833], [-4.615, 2.342, 15.712], [2.017, 1.946, 15.706], [-0.073, 5.874, 15.119], [-3.087, 5.137, 15.519], [0.012, -0.078, 15.812], [2.481, 4.661, 16.159], [0.589, 2.699, 17.578], [-4.804, 1.605, 18.311], [-2.098, 1.882, 17.801], [4.928, 4.091, 17.828], [-0.687, 5.273, 17.65], [-4.625, 4.453, 18.209], [0.673, 0.063, 19.291], [2.737, 4.817, 19.383]]}}], "notes_on_the_results": {"notes": ["in cell 1 one or more of the contact's atoms have at least four N neighbours, as in their nitride, which the mixed layer's thickness can miss; the barrier is that of this reacted interface", "in cell 1 the two interfaces together hold much more N than the semiconductor's formula gives, as the search could add and remove atoms; a real contact with less N to draw on could have another barrier", "in its cell the two crystals have mixed, so the interface isn't abrupt: the barrier there is that of the mixed layer found, and not of the contact's own crystal and face, and the interface energy includes the heat of that reaction, as far as this thin cell and short search let it go", "the search could add or remove atoms at the chemical potentials given, as if from a reservoir, and the interface energy includes what that gained; had the two crystals been their only source, with pure elements left over, the same cells would give −0.07 J/m², or less if those elements reacted in turn"]}, "run_times": ["structure search with the learned potential PET-MAD, 2 runs (157 to 193 atoms): 915 to 1,017 s each on 16 vCPUs (AMD EPYC).", "r²SCAN relaxation in our DFT code (157 atoms): 193 s on 16 vCPUs (AMD EPYC).", "r²SCAN single point in our DFT code (157 atoms): 597 s on 16 vCPUs (AMD EPYC)."]}